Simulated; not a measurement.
{"formula": "Yb2SiS4", "space_group": "P2_1/m", "property": "effective masses", "method": {"name": "r²SCAN without spin–orbit coupling or phonons, as the bare bands' conductivity masses, averaged over each edge's carriers at 300 K", "program": "The DFT code and BoltzTraP2 26.3.1"}, "notes": ["A carrier's mass is the harmonic mean over directions.", "The distance to the next band is the least at one k-point, among the states within 0.1 eV of the edge.", "A density-of-states mass gives the effective density of states at 300 K, and can lie under the conductivity mass where a band isn't parabolic.", "Spin–orbit coupling on its heavy atoms can change the masses markedly.", "Values are capped at 50 mₑ. A heavier mass is only rough, and the interpolation's noise can make it far too light.", "r²SCAN puts ytterbium's filled 4f states too high, so the holes here may be theirs where a real crystal's aren't.", "Coordinates of k are in the reciprocal axes of the conventional cell.", "The remaining notes are on the crystal's structure and ground state.", "r²SCAN binds trivalent Yb too weakly, by about 0.6 eV for each Yb atom beyond its usual error, and divalent YbCl₂ by 0.4, in our tests against measurement.", "r²SCAN puts ytterbium's filled 4f states too high, so the real gap may be much wider than r²SCAN's.", "With spin–orbit coupling a gap in r²SCAN is usually too narrow, so it needn't be nearer the real one than the gap without."], "caution": "Some of these results are doubtful; see the notes after them.", "values": {"electron_mass_mₑ": 0.5, "electron_masses_by_direction_mₑ": {"at 2° from c": 0.34, "along b": 0.63, "at 2° from the normal to the bc plane": 0.66}, "electron_density_of_states_mass_mₑ": 0.51, "effective_density_of_conduction_states_at_300_K_per_cm3": 9.1e+18, "conduction_bottom_at": "zone-boundary point k = (0.5, 0, 0)", "distance_to_the_next_conduction_band_eV": 0.51, "hole_mass_mₑ": "over 50", "hole_masses_by_direction_mₑ": {"along b": "over 50", "at 13° from the normal to the ab plane": "over 50", "at 13° from a": "over 50"}, "hole_density_of_states_mass_mₑ": 43, "effective_density_of_valence_states_at_300_K_per_cm3": 7e+21, "valence_top_at": "Γ", "distance_to_the_next_valence_band_eV": 0.0}, "structure": {"cell": {"a": 6.386, "b": 6.53, "c": 7.602, "beta": 107.46}, "sites": [["Yb", "2e", 0.2199, 0.25, 0.0538], ["Yb", "2e", 0.2515, 0.25, 0.563], ["Si", "2e", 0.7621, 0.25, 0.1939], ["S", "2e", 0.5718, 0.25, 0.3783], ["S", "2e", 0.5821, 0.25, 0.9119], ["S", "4f", 0.0118, 0.5015, 0.7463]], "relaxed_in": "r²SCAN", "starting_structure": "a calculated one from the Open Quantum Materials Database"}, "ground_state": {"method": "r²SCAN", "program": "dft", "energy_above_hull_meV_per_atom": 62, "magnetic_order": "none"}, "notes_on_the_results": {"notes": ["Holes, whose edge lies at Γ: 65 mₑ along b, 420 at 13° from the normal to the ab plane and 530 at 13° from a, with a harmonic mean of 150. Their density-of-states mass, with all bands and valleys, is 42.7 mₑ. At the edge's own wavevector, the next band lies 0.04 eV lower. Among the states within 0.1 eV of the edge, that vertical distance falls to zero.", "The gap of these bands, 0.14 eV, is well under HSE06's, 1.99, so their edges may be other states than the real ones, or have other shapes.", "A check of the slopes at some points suggests that the interpolation makes the holes about 8% too heavy.", "The remaining notes are on the crystal's structure and ground state.", "Another structure of this formula, one built by analogy with a form of Ca₂SiS₄, in space group Pnma, lies 54 meV per atom below the crystal.", "Spin–orbit coupling takes the ground state's density of states at the Fermi level from 0.00 to 5.66 per eV per atom."], "on_the_method": {"known_error": "We have no test on bands as narrow as its holes', whose masses depend strongly on the functional, and whose real carriers often hop as small polarons."}}, "run_times": {"this_property": ["r²SCAN single point with band energies, 6 runs (14 atoms, 80 k-points): from 6 s (bands at 53 k-points) to 53 s (bands at 320 k-points) on 16 vCPUs, summing to 2.1 min.", "BoltzTraP2, band interpolation and Boltzmann transport (14 atoms, 29 bands, 463 irreducible k-points): 36 s on 4 vCPUs (AMD EPYC).", "Together these used 36 vCPU-minutes."]}}